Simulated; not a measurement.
{"formula": "EuF3", "space_group": "Pnma", "property": "relaxed structure and ground state", "method": {"name": "r²SCAN+D4", "program": "dft", "in_general": "The crystal is relaxed with density functional theory in a plane-wave PAW code, using r²SCAN+D4, with spin. That is r²SCAN, a meta-GGA functional, with the D4 correction for dispersion forces. DFT starts from a learned potential's guess (PET-MAD or PET-OMat) where that lies near the starting structure, and from the starting structure too where the guess goes far. A few collinear magnetic orders are tried wherever a moment survives, and the relaxation keeps the starting symmetry unless such an order lowers it. All this is at 0 K, for perfectly ordered crystals, without zero-point energy, spin–orbit coupling or a Hubbard U. D4 adds an attraction between pairs of atoms, whose strength goes by their elements, their numbers of neighbours and their estimated charges, and a term for triples. For many elements the pairs' strength can change abruptly with the number of neighbours, which put steps of up to 40 meV per atom in the energies of their measured crystals as we scaled the cells. Such steps turned up with Be, Na, Mg, K, Ca, Cr, Mn, Fe, Co, Ni, Rb, Sr, Tc, Ru, Pd, In, Sn, Cs, Ba, Eu, Re, Os, Tl and Pb, though seldom with some of them. Smaller ones, of up to about 7 meV per atom, also turned up with some of the other elements, most often Mo and W.", "caveats": ["r²SCAN puts Eu's filled 4f levels too high, which narrows the gap of a compound of divalent Eu or closes it, and its volume can be 5% too small. It also binds trivalent Eu too weakly, by about 0.6 eV for each Eu atom beyond its usual error, in our test against measurement."]}, "notes": ["r²SCAN puts Eu's filled 4f levels too high, which narrows the gap of a compound of divalent Eu or closes it, and its volume can be 5% too small. It also binds trivalent Eu too weakly, by about 0.6 eV for each Eu atom beyond its usual error, in our test against measurement.", "The dispersion term of r²SCAN+D4 can change abruptly with an atom's number of neighbours. As we scaled measured crystals' cells, this put steps of up to 4 meV per atom in the energies of some with Eu. We didn't check this crystal or its elements' references for such a step. One could make its cell and energy wrong."], "caution": "Some of these results are doubtful; see the notes after them.", "structure": {"cell": {"a": 6.632, "b": 7.006, "c": 4.357}, "sites": [["Eu", "4c", 0.1331, 0.25, 0.0639], ["F", "4c", 0.4819, 0.25, 0.9271], ["F", "8d", 0.1654, 0.5658, 0.8971]], "relaxed_in": "r²SCAN+D4", "starting_structure": "a measured one from the Crystallography Open Database", "before_relaxation": {"space_group": "Pnma", "cell": {"a": 6.616, "b": 7.013, "c": 4.392}, "sites": [["Eu", "4c", 0.135, 0.25, 0.063], ["F", "4c", 0.478, 0.25, 0.924], ["F", "8d", 0.171, 0.565, 0.893]]}}, "values": {"volume_Å3_per_atom": 12.65, "density_g_per_cm3": 6.86, "formation_energy_eV_per_atom": -4.03, "band_gap_eV": 0.76, "least_direct_gap_eV": 0.8, "magnetic_order": "ferromagnetic", "net_spin_moment_μB_per_formula_unit": 6.0, "largest_atomic_spin_moment_μB": 5.9}, "measured": ["Measured at an unlisted temperature: a = 6.616 Å, b = 7.013 Å and c = 4.392 Å (Journal of Alloys and Compounds 347, 1, 2002; COD 1532444). The relaxed volume is 0.7% smaller. In the measured cell, the relaxed fractional coordinates put every atom within 0.05 Å of its measured place."], "notes_on_the_results": {"notes": ["Relaxed EuF₃: space group Pnma, 16 atoms in the primitive cell, 12.65 Å³ per atom, 6.86 g/cm³", "Neighbours: Eu has 9 F at 2.34 to 2.43 Å. F1 has 3 Eu (1 at 2.36, 1 at 2.39 and 1 at 2.43 Å). F2 has 3 Eu (1 at 2.34, 1 at 2.36 and 1 at 2.37 Å). The shortest Eu–Eu distance is 3.69 Å.", "Formation energy: −4.030 eV per atom, from distorted bcc Eu (space group Cmme, antiferromagnetic in r²SCAN+D4) and F₂ molecules.", "A moment of about 6 μB marks Eu as trivalent, or nearly so. The real trivalent ion has no moment in its ground state, since its orbital moment, which is left out here, cancels its spin. r²SCAN+D4 also puts its one empty majority-spin 4f level at or just above the Fermi level, which closes any real gap or makes it far too narrow.", "Magnetism: undecided, since the lowest states are too close to rank with confidence. One has opposed spins and no net moment, and the results here are for another, which is ferromagnetic, with a net moment of 6.00 μB per formula unit (μ₀M = 1.382 T). The moments within atomic spheres, whose radii are about 0.4 of each atom's shortest bond and so grow with it, are Eu 5.90 μB.", "This is the lowest state found from 13 collinear starts. On the structure to which parallel spins first relaxed, rougher runs with fewer k-points give the states these energies in meV per Eu, by the share of Eu–Eu pairs that are opposed: none at 3.67 Å, half at 3.98 Å and 2/3 at 4.40 Å, −26; all at 3.67 Å, half at 3.98 Å and 2/3 at 4.40 Å, −26; none at 3.67 Å, half at 3.98 Å and 1/3 at 4.40 Å, −25; half at 3.67 Å, half at 3.98 Å and 1/3 at 4.40 Å, −25; parallel, 0. With each relaxed and with the full k-points, the best other state (all at 3.67 Å, all at 3.98 Å and none at 4.40 Å) lies 0.8 meV per Eu higher. The gap depends on the order: in r²SCAN+D4 and on the same k-points, the other state, with opposed spins and no net moment, has a gap that is 0.08 eV wider. The list leaves out further states, from −25 up.", "Parallel spins gain 36 meV per Eu by a distortion that changes the crystal's symmetry, to which an opposed order led, and the comparison allows for that. Much of that gain may come from another filling of the f orbitals, and not from the atoms' moves.", "That distortion strains the crystal by up to 0.4% and shifts atoms by up to 0.03 Å, which is averaged out in the structure above. Before that averaging, Eu has 9 F at 2.32 to 2.43 Å.", "The list is from before parallel spins gained 36 meV per Eu, so its differences hold much of that gain, and aren't couplings of the spins.", "Band gap (r²SCAN+D4): 0.76 eV, indirect, from the zone-boundary point k = (0, 0.5, 0.5) to Γ. Both edges belong to the majority spin. The least direct gap within one spin is 0.80 eV, at the zone-boundary point k = (0, 0.5, 0.5). Here k is in the reciprocal axes of the conventional cell."], "on_the_method": {"caveats": ["A moment of about 6 μB marks Eu as trivalent, or nearly so. The real trivalent ion has no moment in its ground state, since its orbital moment, which is left out here, cancels its spin. r²SCAN+D4 also puts its one empty majority-spin 4f level at or just above the Fermi level, which closes any real gap or makes it far too narrow."]}}, "run_times": {"this_calculation": ["r²SCAN+D4 single point (16 atoms, 48 k-points, spin-polarised): 41 s on 4 vCPUs (AMD EPYC).", "r²SCAN+D4 relaxation, 2 runs (16 atoms, 90 k-points, spin-polarised, 7 steps): 40 to 52 s each on 16 vCPUs (AMD EPYC).", "r²SCAN+D4 single point, 16 runs (spin-polarised): from 6 s (32 atoms, 30 k-points, light settings) to 20 s (16 atoms, 180 k-points) on 16 vCPUs (AMD EPYC), summing to 2.5 min.", "r²SCAN+D4 single point, 8 runs (16 atoms, spin-polarised, light settings): from 15 s (64 k-points) to 41 s (60 k-points) on 4 vCPUs, summing to 4.2 min.", "r²SCAN+D4 relaxation, 4 runs (32 atoms, spin-polarised): from 16 s (48 k-points, 5 steps) to 2.6 min (90 k-points, 3 steps) on 16 vCPUs, summing to 4.9 min.", "r²SCAN+D4 single point with band energies, 2 runs (16 atoms, 180 k-points, spin-polarised): 32 s (bands at 20 k-points) and 52 s (bands at 198 k-points) on 16 vCPUs.", "Together these used 3.1 vCPU-hours."]}}